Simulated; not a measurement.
{"property": "binding of a point defect to a dislocation", "host": "GaAs", "host_structure": "zinc-blende", "dislocation": "perfect screw dislocation", "burgers_vector": "1/2⟨110⟩, 4.01 Å long", "line": "⟨110⟩", "form": "glide set, reconstructed with a double period, which in r²SCAN lies 0.04 eV/Å above the lowest form found", "defect": "Sb in place of As", "series": ["Substitutes for As, and its vacancy, at the perfect screw dislocation (glide set) in GaAs, by defect", "Sb in place of As at the dislocations of GaAs, by dislocation"], "definition": "The defect's energy in the perfect crystal less that at its best place found at the core, each over the same cell without it, so that a positive value means attraction. The defect is defined by the atoms added and removed, and may take any shape. The main value has the Fermi level at the middle of each method's own gap, and on each side the charge that HSE06 makes stable there, among those found. The cores' own bands keep their filling.", "cell": "A periodic cell of 576 atoms, 16.0 Å long along the line, has two straight dislocations of opposite sign. Each lies 20 Å from the nearest other, and the cell was strained to cancel its mean stress, except along the line. They were begun undissociated, and the cell is too small for widely split partials. One dislocation takes the defect.", "method": "Plane-wave PAW DFT in our DFT code, at 0 K, with no vibrations or spin–orbit coupling. Every run has a cutoff of 330 eV (the middle of its fade, and below the program's default for many elements), with our DFT code's larger frozen core for As, and Gaussian smearing of 0.01 eV. r²SCAN relaxed the structures, at its own lattice. The values in HSE06 and a dielectric-dependent r²SCAN hybrid (8.6% exact exchange, which is 1/ε∞ in r²SCAN) are single points on those. Each supercell's energy follows our DFT code's search for lower electronic states, magnetic ones included. The reference is a perfect supercell of 576 atoms with the same length along the line. Forces are under 0.02 eV/Å, at the k-point (¼, ¼, ¼). Charged cells have Kumagai and Oba's correction, with r²SCAN's static permittivity (a mean of 13.7), and the two cells are aligned by the potential at the atoms farthest from the cores. A charge counts only where our own test finds its carriers bound to the defect, and not spread through the cell or along a core. A carrier that only a hybrid's own relaxation would trap is missed.", "search": "At the core the learned potential PET-MAD made 63 relaxations, from unlike sites and from random leaps. At each charge of the main search another learned potential relaxed 43 starts. DFT relaxed 21 structures: the lowest of those and some sites picked for their strain or bonding, and at other charges its own lowest and some with a bond opened. The perfect crystal was searched likewise, with 3 in DFT.", "known_errors": "This kind of calculation missed its small check against measurements. In Si, r²SCAN binds neutral O 44% and neutral B 90% more strongly than measured, and neutral Au 53% more weakly, though measurements average over sites. A weaker check of sites, mostly against images of nitride alloys, passed with 9 of 10: in eight cases in GaN, AlN and diamond (four from one experiment) r²SCAN puts the solute on the observed side of the core, as its size alone would, and in GaN it picks the dislocation that gathers more Al, but not the one that gathers more Mg. Binding energies in other hosts, and the charge levels, are unchecked. In 15 repeats, a cell with 1.8 times the atoms changed r²SCAN's binding by 0.025 eV (3%) on average, and by up to 0.08 eV (20%) for a charged dopant in GaAs. In 5, a longer line changed it by 0.016 eV (1%) on average. In 29 random cases, two searches from different seeds, one twice as wide and neither with exchanges of atoms, gave main values within 0.05 eV in 25. For a vacancy and an interstitial in SiC they differed by 0.6 and 0.7 eV (19 and 66%). In 6 cases the energy at some charge differed by over 0.1 eV, so the other charges and the levels are less sure. On 67 bindings in 14 semiconductors, r²SCAN in VASP differed by 0.024 eV (2%) on average, and at most by 0.18 eV (43%), for Cu in InP. That leaves out five in which VASP ended in another spin state, and those in which it gave no value. In 58 tests of r²SCAN, PBEsol and RPBE on small cells, these settings gave forces within 0.5% of those at 600 eV with the default cores.", "charge": {"at_the_core": 0, "in_the_perfect_crystal": 0}, "binding_energy_eV": {"r²SCAN": 0.35, "HSE06": 0.35, "dielectric-dependent r²SCAN hybrid": 0.36}, "agreement": "All find attraction. They span 0.01 eV, or 3% of their mean size.", "by_charge": {"+2": {"r²SCAN at the core": "3 Ga + 1 As at 2.55–2.70 Å, 0.0 μB, but not stable while the clean core is neutral, so the core itself may hold these carriers", "r²SCAN in the perfect crystal": "leaves holes in a band"}, "+1": {"r²SCAN at the core": "leaves holes in a band", "r²SCAN in the perfect crystal": "not calculated"}, "0": {"r²SCAN at the core": "3 Ga + 1 As at 2.59–2.72 Å, 0.0 μB", "r²SCAN in the perfect crystal": "4 Ga at 2.59 Å, 0.0 μB", "binding_eV": {"r²SCAN": 0.35, "HSE06": 0.35}}, "−1": {"r²SCAN at the core": "3 Ga + 1 As at 2.58–2.71 Å, 1.0 μB, but not stable while the clean core is neutral, so the core itself may hold these carriers", "r²SCAN in the perfect crystal": "not calculated"}, "−2": {"r²SCAN at the core": "3 Ga + 1 As at 2.58–2.71 Å, 0.0 μB, but not stable while the clean core is neutral, so the core itself may hold these carriers", "r²SCAN in the perfect crystal": "leaves electrons in a band"}}, "charge_levels": {"about": "Transitions between the charges that count, in eV above the perfect crystal's valence edge, so with no shallow, hydrogen-like ones. HSE06 has only the charges that r²SCAN makes stable in or near its gap, at the core or in the crystal. The core's are given only within the window in which the clean core stays neutral, as judged by the clean array's bands and by opening a bond to trap two carriers. Here it's narrowed by a deeper trap, which separate runs found by relaxing a guest's charged form without the guest.", "r²SCAN": {"crystal's_gap": 0.96, "in_the_perfect_crystal": "none found", "window": [0.14, 0.79], "at_the_core": "none found", "binding_eV_with_the_Fermi_level_at_the_window's_ends": [0.35, 0.35]}, "HSE06": {"crystal's_gap": 1.36, "in_the_perfect_crystal": "none found", "window": [0.17, 1.1], "at_the_core": "none found", "binding_eV_with_the_Fermi_level_at_the_window's_ends": [0.35, 0.35]}}, "by_place": {"about": "r²SCAN's binding at each unlike place that it relaxed, with the charge 0 there and in the perfect crystal.", "columns": ["x from the core's middle (Å)", "y", "the clean site's volume (% over the crystal's)", "nearest atoms", "binding (eV)"], "rows": [[0.6, -0.4, 5.6, "3 Ga + 1 As at 2.59–2.72 Å", 0.35], [0.6, -0.4, 5.5, "3 Ga + 1 As at 2.58–2.72 Å", 0.34], [-0.9, 3.0, 5.4, "4 Ga at 2.59–2.66 Å", 0.16], [-1.8, -3.5, 3.1, "4 Ga at 2.54–2.72 Å", 0.16], [-9.9, -10.1, 0.2, "4 Ga at 2.59–2.60 Å", 0.01, "between the dislocations"], [4.1, -0.4, -3.6, "4 Ga at 2.55–2.62 Å", -0.12]]}, "structures_in_r²SCAN": {"about": "Of the main states. Atoms are given in Å from the guest, with z along the line, and at the core y normal to {111}. The crystal's nearest neighbours are 2.45 Å apart. A Löwdin charge depends on its basis, and suits only a comparison of the two places.", "clean_core": {"period_ang": 8.02, "in_8.02_ang_of_line": {"rings_of_3_4_5_or_7_atoms": {"5": 4, "7": 8}, "atoms_without_their_four_usual_neighbours": {"As bonded to 1 As and 3 Ga": 2, "Ga bonded to 3 As and 1 Ga": 2}}, "shortest_and_longest_bonds_ang": {"Ga–As": [2.39, 2.62], "As–As": [2.59, 2.59], "Ga–Ga": [2.61, 2.61]}, "least_and_greatest_bond_angle_deg": [91, 127]}, "at_the_core": {"ang_from_the_core's_middle": 0.7, "clean_site's_Voronoi_volume_percent_over_the_crystal's": 5.6, "clean_site's_neighbours": {"As": 1, "Ga": 3}, "electron's_potential_energy_at_the_clean_site_over_the_far_atoms'_eV": -0.39, "nearest_atoms": "3 Ga + 1 As at 2.59–2.72 Å", "ang_off_its_site": 0.04, "host_atoms_that_moved_over_0.3_bonds": 0, "Lowdin_charge_e": 0.32, "moment_added_to_the_cell_muB": 0.0, "atoms": ["Sb 0.00 0.00 0.00", "Ga -0.06 -2.57 0.26", "Ga -1.74 1.21 1.50", "Ga 2.28 0.95 0.99", "As 0.07 0.00 -2.72", "As 3.55 0.08 -0.98", "Ga 2.31 0.95 -2.87", "As -1.51 3.49 0.47", "As 1.20 -3.33 -1.65", "As -2.41 -3.12 -0.31", "As -3.88 0.18 1.07", "As 1.09 -3.13 2.42", "Ga -0.04 -2.36 -3.58", "Ga 0.82 4.22 -0.10", "As 2.08 3.34 1.74", "Ga 3.46 -2.38 -1.31"]}, "in_the_perfect_crystal": {"nearest_atoms": "4 Ga at 2.59 Å", "ang_off_its_site": 0.0, "host_atoms_that_moved_over_0.3_bonds": 0, "Lowdin_charge_e": 0.22, "moment_added_to_the_cell_muB": 0.0, "relaxation_volume_from_the_cell's_pressure_ang3": 11.3, "atoms": ["Sb 0.00 0.00 0.00", "Ga -1.22 0.86 -2.11", "Ga -1.22 0.86 2.11", "Ga 0.00 -2.59 0.00", "Ga 2.44 0.86 0.00", "As 0.00 0.00 -4.04", "As 0.00 0.00 4.04", "As 3.51 0.00 -2.02", "As 1.17 -3.31 -2.02", "As 3.51 0.00 2.02", "As 1.17 -3.31 2.02", "As 2.34 3.31 0.00", "As -2.34 -3.31 0.00", "As -3.51 0.00 -2.02", "As -1.17 3.31 -2.02", "As -1.17 3.31 2.03", "As -3.51 0.00 2.03"]}}, "run_times": ["r²SCAN relaxation of the host alone in the dipole's cell, with a search for lower electronic states, in our DFT code (576 atoms): 50 s on one H100.", "a search of a defect's sites and shapes, with the learned potential PET-MAD, 2 runs (576 atoms): 132 to 213 s each on 16 vCPUs (AMD EPYC).", "r²SCAN relaxation of the defect in the dipole's cell, with a search for lower electronic states, in our DFT code, 21 runs (576 atoms): 47 to 191 s each on one H100.", "relaxations with a learned potential, and not DFT, 8 runs (576 atoms): 4 to 17 s each on one shared H100.", "r²SCAN relaxation of the host after the guest has left, in the dipole's cell, with a search for lower electronic states, in our DFT code (576 atoms): 67 s on one H100.", "HSE06 single point of the defect in the dipole's cell, with a search for lower electronic states, in our DFT code, 5 runs (576 atoms): 98 to 106 s each on one H100.", "HSE06 single point of the host alone in the dipole's cell, with a search for lower electronic states, in our DFT code (576 atoms): 85 s on one H200.", "r²SCAN relaxation of carriers that the clean core traps, in the dipole's cell, with a search for lower electronic states, in our DFT code, 3 runs (576 atoms): 52 to 392 s each on one H200.", "HSE06 single point of carriers that the clean core traps, in the dipole's cell, with a search for lower electronic states, in our DFT code, 2 runs (576 atoms): 87 to 94 s each on one H200.", "r²SCAN relaxation of carriers that the clean core traps, in the dipole's cell, with a search for lower electronic states, in our DFT code (576 atoms): 57 s on one H100.", "dielectric-dependent r²SCAN hybrid single point of the defect in the dipole's cell, with a search for lower electronic states, in our DFT code (576 atoms): 129 s on one H100.", "dielectric-dependent r²SCAN hybrid single point of the host alone in the dipole's cell, with a search for lower electronic states, in our DFT code (576 atoms): 117 s on one H200.", "r²SCAN relaxation of the host alone in the perfect supercell, with a search for lower electronic states, in our DFT code (576 atoms): 41 s on one H100.", "r²SCAN relaxation of the defect in the perfect supercell, with a search for lower electronic states, in our DFT code, 3 runs (576 atoms): 44 to 60 s each on one H100.", "HSE06 single point of the defect in the perfect supercell, with a search for lower electronic states, in our DFT code (576 atoms): 100 s on one H100.", "HSE06 single point of the host alone in the perfect supercell, with a search for lower electronic states, in our DFT code (576 atoms): 87 s on one H200.", "dielectric-dependent r²SCAN hybrid single point of the defect in the perfect supercell, with a search for lower electronic states, in our DFT code (576 atoms): 124 s on one H100.", "dielectric-dependent r²SCAN hybrid single point of the host alone in the perfect supercell, with a search for lower electronic states, in our DFT code (576 atoms): 114 s on one H200."]}